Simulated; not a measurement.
{"formula": "KBF4", "space_group": "Pnma", "property": "relaxed structure and formation energy", "method": {"name": "r²SCAN", "program": "our DFT code", "known_error": "On oxides and halides in our tests, it missed measured formation enthalpies by 0.07 eV per atom and volumes by 1% on average. Its competing phases and elements may have used one too. Put on one zero, their energies agreed within 0.13 meV per atom in nine of ten, but about one magnetic run in fifty ended in another state."}, "notes": ["A learned potential took the relaxation's first steps, and DFT finished it. No distortion of lower symmetry was looked for, except any that an order of spins or orbitals brings, so the crystal may be unstable against one.", "The hull is built from a list of measured and predicted phases of these elements, in the same method. Most of those were relaxed by a learned potential and then loosely by DFT, which in a few left the potential's cell as it was.", "A label such as F1 counts that element's sites, in the structure's order.", "The formation energy is relative to bcc K, α-rhombohedral B and F₂ molecules.", "The gap of a halide in r²SCAN is typically 25 to 35% too narrow, by our tests."], "values": {"formation_energy_eV_per_atom": -3.254, "energy_above_hull_meV_per_atom": 0, "cohesive_energy_eV_per_atom": 5.01, "band_gap_eV": 9.23, "gap_is_direct": false, "least_direct_gap_eV": 9.27, "density_g_per_cm3": 2.6, "volume_Å3_per_atom": 13.41, "magnetic_order": "none", "dimensions_of_bonding": 3, "is_polar": false, "nearest_neighbours_Å": {"B–F": 1.39, "K–F": 2.72}, "neighbours": {"K": "10 F at 2.72 to 3.00 Å [2 more F at 3.31 Å]", "B": "4 F (1 at 1.39, 1 at 1.40 and 2 at 1.41 Å)", "F1": "1 B at 1.40 Å and 3 K (1 at 2.76 and 2 at 3.00 Å)", "F2": "1 B at 1.39 Å and 1 K at 2.72 Å", "F3": "1 B at 1.41 Å and 3 K (1 at 2.74, 1 at 2.76 and 1 at 2.86 Å)"}, "lowest_mixture_of_other_formulas": [{"formula": "BF3", "space_group": "P2_1/c", "share_of_atoms": 0.667, "formation_energy_eV_per_atom": -2.998, "structure_is_from": "the Materials Project"}, {"formula": "KF", "space_group": "Fm-3m", "share_of_atoms": 0.333, "formation_energy_eV_per_atom": -2.929, "structure_is_from": "the Materials Project"}], "energy_above_that_mixture_meV_per_atom": -279}, "measured": ["Measured at an unlisted temperature: a = 8.659 Å, b = 5.480 Å and c = 7.030 Å (Brunton, Acta Crystallographica B, 1969; COD 9007508). The relaxed volume is 3.5% smaller. In the measured cell, the relaxed fractional coordinates put every atom within 0.08 Å of its measured place.", "The measured enthalpy of formation is −3.254 eV per atom, at 298 K, by solution calorimetry, taken here to be of the form with space group Pnma (Gross et al., Transactions of the Faraday Society, 1968).", "The measured linear thermal expansion is 71.7 × 10⁻⁶/K, from 293 to 548 K, by synchrotron x-ray diffraction, on a powder (Konar et al., Chemistry of Materials, 2024). Expansion usually quickens as a crystal warms, so a value that takes in higher temperatures tends to lie above the one at 300 K.", "A measured enthalpy of formation is usually for about 298 K, and from the elements in their standard states. It includes zero-point motion and the heat that the compound and its elements take up from 0 K, which a calculated formation energy leaves out.", "Measured: density 2.5 g/cm³ (avogadrite).", "Measured: density 2.505 g/cm³ (orthorhombic).", "Measured: density 2.5 g/cm³ (printed as relative density).", "Measured: formation enthalpy -1881.5 kJ/mol (298 K).", "Measured: formation enthalpy -1884 kJ/mol, or -3.255 eV/atom (298 K, Kubaschewski's thermochemical tables).", "Measured: formation enthalpy -1887 kJ/mol (single crystal, 298 K, reaction calorimetry).", "Measured: volume 13.97 Å³/atom (diffraction).", "Measured: volume 11.61 Å³/atom (diffraction)."], "structure": {"cell": {"a": 8.577, "b": 5.389, "c": 6.964}, "sites": [["K", "4c", 0.1829, 0.25, 0.1594], ["B", "4c", 0.066, 0.25, 0.6886], ["F", "4c", 0.1878, 0.25, 0.5551], ["F", "4c", 0.4217, 0.25, 0.9029], ["F", "8d", 0.0789, 0.0381, 0.806]], "relaxed_in": "r²SCAN", "before_relaxation": {"source": "a measured one from the Crystallography Open Database", "space_group": "Pnma", "cell": {"a": 8.659, "b": 5.48, "c": 7.03}, "sites": [["K", "4c", 0.1845, 0.25, 0.1611], ["B", "4c", 0.0626, 0.25, 0.6897], ["F", "4c", 0.1789, 0.25, 0.556], ["F", "4c", 0.4186, 0.25, 0.8951], ["F", "8d", 0.0774, 0.044, 0.8039]]}}, "notes_on_the_results": {"notes": ["Only estimates put some other structures of this formula higher, so one may still be lower. They rest partly on a stored DFT result in ABINIT's r²SCAN, shifted by a fit to the scale of our DFT code's r²SCAN, and partly on a structure that a learned potential relaxed, and DFT didn't. The nearest are in space groups Cmcm and P3_121, and are estimated to lie about 30 and 35 meV per atom higher.", "The relaxed crystal is itself among the listed phases, one from the Materials Project, and the Materials Project or the COD lists a sample in its space group.", "No moments survive from a start with parallel spins.", "The band gap is indirect, from a point near k = (0, 0, 0.3) to Γ. At their nearest, the two edges' k-points lie 0.28 Å⁻¹ apart. The least direct gap lies at Γ. Here k is in the reciprocal axes of the conventional cell."]}, "run_times": {"relaxation_and_ground_state": ["The learned potential PET-MAD, first guess at the structure, which DFT may not use (24 atoms): 15 s on 4 vCPUs (Intel Xeon).", "Our DFT code, r²SCAN single point, 2 runs (24 atoms): 14 s (120 k-points) and 17 s (36 k-points, spin-polarised) on 4 vCPUs (AMD EPYC).", "Our DFT code, r²SCAN relaxation (24 atoms, 36 k-points, 5 steps): 10 s on 16 vCPUs (AMD EPYC).", "Our DFT code, r²SCAN single point with band energies (24 atoms, 36 k-points, bands at 56 k-points): 9 s on 16 vCPUs (AMD EPYC).", "Our DFT code, r²SCAN single point with band energies, 2 runs (24 atoms, 36 k-points): 8 s (bands at 12 k-points) and 11 s (bands at 8 k-points) on 4 vCPUs (AMD EPYC).", "Together these used 9.4 vCPU-minutes."]}}